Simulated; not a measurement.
{"formula": "SnTeSe", "space_group": "C2/m", "property": "band gap under pressure", "method": {"name": "r²SCAN+rVV10, from cells of slightly less and more volume with the shape and atoms relaxed, at 0 K", "program": "dft", "known_error": "In our tests of r²SCAN on nine mostly stiff crystals without moments, the gap's dE/d ln V was on average 1.0 eV from the measured one and its dE/dP 7 meV per GPa, though a soft crystal's error per GPa can be many times that."}, "notes": ["Its molecules, chains or layers are only weakly bound to one another, so the modulus, and any slope per GPa, is rough."], "caution": "Some of these results are doubtful; see the notes after them.", "structure": {"cell": {"a": 14.709, "b": 3.996, "c": 6.862, "beta": 118.46}, "sites": [["Sn", "4i", 0.2519, 0, 0.2457], ["Te", "4i", 0.1119, 0, 0.4384], ["Se", "4i", 0.3684, 0, 0.0366]], "relaxed_in": "r²SCAN+rVV10", "starting_structure": "a calculated one from the Alexandria database"}, "values": {"gap_slope_with_pressure_meV_per_GPa": -7.5, "gap_slope_with_log_volume_eV": 0.17, "least_direct_gap_slope_with_log_volume_eV": 0.17, "hydrostatic_bulk_modulus_GPa": 22.3}, "ground_state": {"method": "r²SCAN+rVV10", "program": "dft", "energy_above_hull_meV_per_atom": 40, "band_gap_eV": 0.05, "band_gap_with_spin_orbit_eV": 0.0, "magnetic_order": "none"}, "notes_on_the_results": {"notes": ["With 1% less and more volume (steps of 0.01 in ln V), and the shape and atoms relaxed, the pressure changes by +0.23 and −0.22 GPa, which is a bulk modulus of 22.3 GPa. Each 1% of volume changes a by 0.76%, b by 0.07% and c by 0.09%, and the angles too.", "The r²SCAN+rVV10 gap changes by −1 meV when squeezed and by +2 meV when stretched, so dE/d ln V is 0.17 eV and dE/dP is −7.5 meV per GPa.", "The least direct gap changes by −1 meV when squeezed and by +3 meV when stretched, so its dE/d ln V is 0.17 eV and its dE/dP is −7.5 meV per GPa. The two sides differ, so that slope is rough.", "A slope of under 1 eV in the volume is within the method's error, so even its sign is unsure.", "Spin–orbit coupling closes the gap in r²SCAN+rVV10, so these values, which leave it out, may be far off.", "The remaining notes are on the crystal's structure and ground state.", "In r²SCAN+rVV10, a gap as narrow as this crystal's is often half the real one, or less.", "Spin–orbit coupling takes the ground state's density of states at the Fermi level from 0.00 to 0.06 per eV per atom."]}, "run_times": {"this_property": ["r²SCAN+rVV10 relaxation in a fixed cell, 9 runs (6 atoms, 512 k-points): from 13 s (1 step) to 42 s (5 steps) on 16 vCPUs (Intel Xeon), summing to 3.7 min.", "r²SCAN+rVV10 single point with band energies, 3 runs (6 atoms, 240 k-points, bands at 376 k-points): 9 to 15 s each on 16 vCPUs, summing to 36 s.", "Together these used 69 vCPU-minutes."]}}